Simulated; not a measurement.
{"subject": "A step of wet etching: the Ge–Ge bond of Ge(GeH₃)(OH)₂–GeH₃, attacked in water by ClO⁻, as an oxidant, with 3 further water molecules", "context": "The cluster is a free molecule that stands for one site of germanium, with no lattice to hold it. The etchant is met in alkaline hypochlorite. Clusters and etchants are crossed systematically, so this needn't be a workable etch, and one step's rate isn't a film's etch rate.", "cluster_smiles": "[OH][Ge:1]([OH])([GeH3])[GeH3:2]", "etchant_smiles": "[O-:3][Cl:4]", "numbered_atoms": "1 is the centre, 2 leaves it, and 3 or an atom like it attacks, and parts from 4. Protons on N, O, S and halogens are free to move, so the names are of the starting forms.", "total_charge": -1, "method": {"search": "A learned potential (OrbMol-v2), with a correction for the solvent that we fitted to DFT, searched at random for the complexes, intermediates and saddles, with protons passing directly or by way of the other molecules. It kept only paths on which the named etchant breaks the named bond, though a water may bind the centre too, and which leave the cluster's other bonds whole. So an attack by another of the molecules, on another bond or on a capping group may be faster. Most of that search ran on a quicker network that we taught to copy the potential, which then refined the lowest. All structures are closed shells, so no path by way of radicals, or of the solid's own electrons and holes, was searched.", "structures_and_vibrations": "B3LYP-D4 in PySCF, in a C-PCM continuum of water with SMD's radii (but at least 2 Å for metals), then converged the lowest candidates, followed each saddle downhill to both its ends by relaxations in short steps, and gave the vibrations, by differences of its forces. Its basis is def2-SVP on H to F, and def2-TZVP on heavier atoms without the main groups' f functions, with diffuse functions on N, chalcogens and halogens. Every structure, vibration and energy here is from DFT or beyond. ", "energies": "Final energies are single points by PySCF, in the def2-TZVPD basis with density fitting, in SMD's continuum of water at 25 °C, with SMD18's radii for Br and I and at least 2 Å for each metal. Elements past Kr have def2's scalar-relativistic core potentials, and there is no other relativity, no spin–orbit coupling and no counterpoise correction. The second continuum is C-PCM, with 1.2 times the van der Waals radii (1.32 Å for H, and at least 2.4 Å for metals) and no surface tensions. The values in a vacuum are on the same structures. There most ions with two or more negative charges don't bind their last electrons, which only the basis holds in. CCSD(T) is a composite estimate of its basis limit in a vacuum, with ωB97M-V's solvation energy added: Hartree–Fock in quadruple zeta, MP2's correlation extrapolated from triple and quadruple zeta (both by PySCF), and Psi4's DLPNO-CCSD(T) less its local MP2 in triple zeta, with its normal cut-offs, but for a tight one on pairs and looser ones on triples. The bases are jun-cc-pV(n+d)Z for H, B to F and Al to Cl, cc-pwCVnZ for the d block, and aug-cc-pwCVnZ less its highest diffuse shell for the heavier p block, with core potentials from Cu on. The d block's outer cores and the heavier p block's d shells are correlated, and other cores are frozen. On 14 small reactions of ours, the local approximation was 0.014 eV (0.6% of their mean size) from canonical CCSD(T) on average, and at most 0.04 eV (3%), and bound every complex a little too weakly.", "charges_and_bond_orders": "Charges, Wiberg's bond orders (both in intrinsic atomic orbitals) and frontier levels are ωB97M-V's in SMD. Atoms are numbered by their lines in that point's own structure, and angles are in degrees.", "free_energies": "A free energy adds to each method's energy the zero-point and thermal terms of a rigid rotor and harmonic oscillator, with Grimme's free-rotor entropy for soft modes, at 1 mol/L. Each state is the lowest arrangement that was found for it, with no symmetry number or entropy of conformers, so values are for one bond. Changes of conformer and of hydrogen bonds, the moves of protons away from an intermediate's centre or within the reactants' and products' complexes, and a metal's uptake of water are all taken to be fast.", "barriers_and_rates": "The barrier is the largest rise in free energy along the path, from the separate reactants, their complex, or any intermediate that is reached before that rise's top. B3LYP-D4, with estimated thermal terms, judges which minima off the path are so reached. But where such a minimum seemed deep enough to raise the barrier, and its way in lay within about 30 kJ/mol of that top, ωB97M-V at 25 °C settles it for all methods. Every method's barrier is along the path that is lowest by ωB97M-V, which needn't be its own lowest. Rates are Eyring's, with no tunnelling or recrossing. The continuum is that of pure water at 25 °C at every temperature, which is a rough stand-in for a hot or concentrated bath, and its own entropy is counted in the energy. Bringing molecules together costs a gas's entropy here, so a barrier from the separate reactants probably grows too fast with temperature, by roughly 15 kJ/mol in 100 K, and these rates give no reliable activation energy."}, "known_errors": "These calculations missed their check against measurements, in every method. On 31 measured rates of molecules in water, ωB97M-V's barriers are 13 kJ/mol (17%) off on average, which is over a hundredfold in rate. It orders 49 of 53 clearly different pairs of molecules' rates rightly, but its differences are about as far off as the measured ones are large. Against 19 etch rates of Si, Ge and their compounds, each taken as one site's barrier, it's 27 kJ/mol (30%) off, and orders only 16 of 21 clear pairs rightly, so it doesn't predict selectivities. Its 22 activation energies are 30 kJ/mol (51%) too low on average. No molecule tested an oxidation, fluoride's attack on Si, or any bond of Si or Ge but Si–O, and nothing tested HfO₂, ZrO₂, a low-k film or any III–V compound but AlN. For bonds of Ge, ωB97M-V rightly makes SiGe slower than Si in TMAH, but with a barrier 40 kJ/mol (46%) too high. That of Ge in H₂O₂ is 57 (83%) too high, which wrongly makes it slower than Si there, though it really etches far faster. The products' complex is the lowest oxidised form that was found, which may lie further steps beyond the last saddle. The search sought only the transfer of the oxidant's O, and not of its Cl, which may be much faster. In our own tests, three new searches in place of the one, with an earlier and less thorough way of following them up, moved 102 barriers by 4 kJ/mol (6%) on average, 13 of them by over 10, and by at most 26. Converging and vibrating the structures again in a triple-zeta basis on every atom moved 21 smaller cases' barriers by 1.2 kJ/mol (1.4%) on average, and by at most 4. The forces leave out the grid's response. Adding it, on a finer grid, moved 34 structures' free energies by 0.3 kJ/mol on average (0.4% of a typical barrier), and by at most 3.", "separate_reactants": {"about": "The zero of every level is the cluster alone at 1 mol/L, and the etchant together with its waters at 1 mol/L, each in the continuum.", "cluster": {"centre": "Ge2", "centre's_charge": 0.92, "centre's_neighbours": [{"atoms": "Ge2–Ge5", "group": "GeH₃, which leaves", "length_ang": 2.448, "bond_order": 0.93, "charge": 0.25}, {"atoms": "Ge2–O1", "group": "OH", "length_ang": 1.833, "bond_order": 0.74, "charge": -0.89, "hydrogen_bonds_accepted": 0, "angle_from_the_leaving_atom": 109}, {"atoms": "Ge2–O3", "group": "OH", "length_ang": 1.833, "bond_order": 0.74, "charge": -0.89, "hydrogen_bonds_accepted": 0, "angle_from_the_leaving_atom": 109}, {"atoms": "Ge2–Ge4", "group": "GeH₃", "length_ang": 2.439, "bond_order": 0.95, "charge": 0.28, "angle_from_the_leaving_atom": 123}], "highest_filled_eV": -9.224, "lowest_empty_eV": 0.907}, "etchant_with_its_waters": {"molecules": "OCl⁻ + 3 H₂O", "highest_filled_eV": -9.177, "imaginary_modes_counted_as_real_per_cm": ["35i"]}}, "mechanism": "oxidation in several steps", "lowest_path_found": [{"point": "the reactants' complex", "molecules": "Ge₃H₈O₂ + OCl⁻ + 3 H₂O", "free_energy_at_25_C_kJ_per_mol": {"ωB97M-V": 22.4, "PBE0-D3(BJ)": 18.6, "r²SCAN-D4": 14.4, "LC-ωPBE-D3(BJ)": 24.7, "ωB97M-V in C-PCM": 14.5}, "energy_without_thermal_terms_by_ωB97M-V_kJ_per_mol": -51.0, "centre": "Ge2", "centre's_charge": 0.92, "centre's_neighbours": [{"atoms": "Ge2–Ge5", "group": "GeH₃, which leaves", "length_ang": 2.45, "bond_order": 0.92, "charge": 0.22}, {"atoms": "Ge2–O1", "group": "OH", "length_ang": 1.823, "bond_order": 0.76, "charge": -0.91, "hydrogen_bonds_accepted": 0, "angle_from_the_leaving_atom": 109}, {"atoms": "Ge2–O3", "group": "OH", "length_ang": 1.825, "bond_order": 0.74, "charge": -0.88, "hydrogen_bonds_accepted": 1, "angle_from_the_leaving_atom": 108}, {"atoms": "Ge2–Ge4", "group": "GeH₃", "length_ang": 2.438, "bond_order": 0.95, "charge": 0.28, "angle_from_the_leaving_atom": 120}]}, {"point": "saddle 1", "what": "Between the two ends of its descents, Ge2–O6 forms.", "unstable_mode_per_cm": "58i", "that_mode_mostly_changes": ["Ge2–O6"], "free_energy_at_25_C_kJ_per_mol": {"ωB97M-V": 39.4, "PBE0-D3(BJ)": 43.4, "r²SCAN-D4": 38.3, "LC-ωPBE-D3(BJ)": 44.9, "ωB97M-V in C-PCM": 35.6}, "energy_without_thermal_terms_by_ωB97M-V_kJ_per_mol": -34.3, "centre": "Ge2", "centre's_charge": 0.91, "centre's_neighbours": [{"atoms": "Ge2–Ge5", "group": "GeH₃, which leaves", "length_ang": 2.446, "bond_order": 0.93, "charge": 0.26}, {"atoms": "Ge2–O1", "group": "OH", "length_ang": 1.843, "bond_order": 0.69, "charge": -0.85, "hydrogen_bonds_accepted": 1, "angle_from_the_leaving_atom": 110}, {"atoms": "Ge2–O3", "group": "OH", "length_ang": 1.857, "bond_order": 0.69, "charge": -0.86, "hydrogen_bonds_accepted": 1, "angle_from_the_leaving_atom": 106}, {"atoms": "Ge2–Ge4", "group": "GeH₃", "length_ang": 2.442, "bond_order": 0.94, "charge": 0.26, "angle_from_the_leaving_atom": 124}, {"atoms": "Ge2–O6", "group": "O(Cl)", "length_ang": 2.709, "bond_order": 0.11, "charge": -0.81, "hydrogen_bonds_accepted": 2, "angle_from_the_leaving_atom": 79}], "other_imaginary_modes_counted_as_real_per_cm": ["16i"]}, {"point": "intermediate 1", "what": "an adduct", "molecules": "Ge₃H₈O₃Cl⁻ + 3 H₂O", "free_energy_at_25_C_kJ_per_mol": {"ωB97M-V": 35.9, "PBE0-D3(BJ)": 41.5, "r²SCAN-D4": 30.3, "LC-ωPBE-D3(BJ)": 46.1, "ωB97M-V in C-PCM": 25.0}, "energy_without_thermal_terms_by_ωB97M-V_kJ_per_mol": -43.3, "centre": "Ge2", "centre's_charge": 0.91, "centre's_neighbours": [{"atoms": "Ge2–Ge5", "group": "GeH₃, which leaves", "length_ang": 2.459, "bond_order": 0.91, "charge": 0.23}, {"atoms": "Ge2–O1", "group": "OH", "length_ang": 1.926, "bond_order": 0.57, "charge": -0.89, "hydrogen_bonds_accepted": 1, "angle_from_the_leaving_atom": 92}, {"atoms": "Ge2–O3", "group": "OH", "length_ang": 1.856, "bond_order": 0.68, "charge": -0.84, "hydrogen_bonds_accepted": 1, "angle_from_the_leaving_atom": 124}, {"atoms": "Ge2–Ge4", "group": "GeH₃", "length_ang": 2.448, "bond_order": 0.92, "charge": 0.24, "angle_from_the_leaving_atom": 123}, {"atoms": "Ge2–O6", "group": "O(Cl)", "length_ang": 2.178, "bond_order": 0.33, "charge": -0.75, "hydrogen_bonds_accepted": 1, "angle_from_the_leaving_atom": 81}]}, {"point": "saddle 2", "what": "Between the two ends of its descents, Ge5–O6 forms, Ge2–Ge5 breaks and O6–Cl7 breaks.", "unstable_mode_per_cm": "389i", "that_mode_mostly_changes": ["O6–Cl7", "Ge5–O6"], "free_energy_at_25_C_kJ_per_mol": {"ωB97M-V": 85.4, "PBE0-D3(BJ)": 71.4, "r²SCAN-D4": 40.5, "LC-ωPBE-D3(BJ)": 113.5, "ωB97M-V in C-PCM": 71.7}, "energy_without_thermal_terms_by_ωB97M-V_kJ_per_mol": 8.3, "centre": "Ge2", "centre's_charge": 1.03, "centre's_neighbours": [{"atoms": "Ge2–Ge5", "group": "GeH₃(O), which leaves", "length_ang": 2.573, "bond_order": 0.67, "charge": 0.25}, {"atoms": "Ge2–O1", "group": "OH", "length_ang": 1.91, "bond_order": 0.56, "charge": -0.87, "hydrogen_bonds_accepted": 1, "angle_from_the_leaving_atom": 93}, {"atoms": "Ge2–O3", "group": "OH", "length_ang": 1.851, "bond_order": 0.68, "charge": -0.85, "hydrogen_bonds_accepted": 1, "angle_from_the_leaving_atom": 132}, {"atoms": "Ge2–Ge4", "group": "GeH₃", "length_ang": 2.444, "bond_order": 0.92, "charge": 0.23, "angle_from_the_leaving_atom": 115}, {"atoms": "Ge2–O6", "group": "O(Cl)(Ge)", "length_ang": 1.946, "bond_order": 0.53, "charge": -0.65, "hydrogen_bonds_accepted": 1, "angle_from_the_leaving_atom": 66}], "other_changing_bonds": [{"atoms": "Ge5–O6", "length_ang": 2.522, "bond_order": 0.19}, {"atoms": "O6–Cl7", "length_ang": 1.931, "bond_order": 0.75}]}, {"point": "the products' complex", "molecules": "Ge₃H₈O₃ + Cl⁻ + 3 H₂O", "free_energy_at_25_C_kJ_per_mol": {"ωB97M-V": -344.8, "PBE0-D3(BJ)": -331.9, "r²SCAN-D4": -343.3, "LC-ωPBE-D3(BJ)": -340.9, "ωB97M-V in C-PCM": -357.0}, "energy_without_thermal_terms_by_ωB97M-V_kJ_per_mol": -429.0, "centre": "Ge2", "centre's_charge": 1.32, "centre's_neighbours": [{"atoms": "Ge2–Ge5", "group": "GeH₃(O), which leaves", "length_ang": 3.256, "bond_order": 0, "charge": 0.81}, {"atoms": "Ge2–O1", "group": "OH", "length_ang": 1.796, "bond_order": 0.78, "charge": -0.91, "hydrogen_bonds_accepted": 0}, {"atoms": "Ge2–O3", "group": "OH", "length_ang": 1.797, "bond_order": 0.78, "charge": -0.89, "hydrogen_bonds_accepted": 0}, {"atoms": "Ge2–Ge4", "group": "GeH₃", "length_ang": 2.43, "bond_order": 0.93, "charge": 0.28}, {"atoms": "Ge2–O6", "group": "O(Ge)", "length_ang": 1.808, "bond_order": 0.71, "charge": -0.92, "hydrogen_bonds_accepted": 1}]}], "barrier": {"at_25_C_kJ_per_mol": {"ωB97M-V": 85.4, "PBE0-D3(BJ)": 71.4, "r²SCAN-D4": 40.5, "LC-ωPBE-D3(BJ)": 113.5, "ωB97M-V in C-PCM": 71.7}, "range_over_the_methods_kJ_per_mol": 73.0, "that_range_as_percent_of_ωB97M-V's_barrier": 85, "by_ωB97M-V_it_runs": "from the separate reactants to saddle 2", "its_parts_by_ωB97M-V_kJ_per_mol": {"energy_in_a_vacuum": -68.0, "the_continuum": 76.3, "zero_point_energy": 13.5, "thermal_enthalpy": -4.5, "minus_T_times_entropy": 68.1}, "the_same_rise_by_the_structures'_B3LYP-D4_kJ_per_mol": 64.0}, "rates": [{"celsius": 25, "barrier_by_ωB97M-V_kJ_per_mol": 85.4, "log10_of_the_rate_per_second_with_1_mol_per_L_of_etchant": {"ωB97M-V": -2.2, "PBE0-D3(BJ)": 0.3, "r²SCAN-D4": 5.7, "LC-ωPBE-D3(BJ)": -7.1, "ωB97M-V in C-PCM": 0.2}, "log10_of_the_dilute_rate_constant_from_the_separate_reactants_by_ωB97M-V_L_per_mol_s": -2.2}, {"celsius": 80, "barrier_by_ωB97M-V_kJ_per_mol": 97.5, "log10_of_the_rate_per_second_with_1_mol_per_L_of_etchant": {"ωB97M-V": -1.6, "PBE0-D3(BJ)": 0.5, "r²SCAN-D4": 5.1, "LC-ωPBE-D3(BJ)": -5.7, "ωB97M-V in C-PCM": 0.5}}], "net_reaction": {"about": "That bond's reaction with the neutral reagent, between separate molecules in the continuum with no explicit water, each at 1 mol/L but for water, which is pure. The path's own products may differ from these, as by taking up water. Against eight measured equilibria, ωB97M-V's net reactions are 28 kJ/mol (109%) too favourable for the four in which HF replaces a borate's OH, and 6 (47%) off on average for the rest.", "smiles": "OCl + [OH][Ge]([OH])([GeH3])[GeH3] >> Cl + [OH][Ge]([OH])([GeH3])[O][GeH3]", "free_energy_at_25_C_kJ_per_mol": {"ωB97M-V": -293.3, "PBE0-D3(BJ)": -278.7, "r²SCAN-D4": -291.6, "LC-ωPBE-D3(BJ)": -296.2, "CCSD(T)": -295.2, "ωB97M-V in C-PCM": -292.0}, "energy_without_thermal_terms_by_ωB97M-V_kJ_per_mol": -296.0}, "starts_in_the_search": 8663, "series": ["Ge–GeH₃, with OH or GeH₃ on the centre, in which what changes is the number of GeH₃ groups on the centre", "Ge(GeH₃)–GeH₃, with H or OH on the centre, in which what changes is the number of OH groups on the centre", "Ge(GeH₃)–GeH₃, with OH or F on the centre, in which what changes is the number of F groups on the centre", "M(OH)₂ with two M′H₃ groups, one of which leaves, in which what changes is the elements M and M′", "Ge(GeH₃)(OH)₂–GeH₃ with each etchant"], "structures_ang": {"the separate cluster": ["O -1.349 -1.132 1.211", "Ge -0.415 0.057 0.174", "O -1.645 1.314 -0.341", "Ge 1.050 1.229 1.732", "Ge 0.430 -1.097 -1.813", "H -1.805 -1.797 0.670", "H -2.152 1.022 -1.116", "H 0.211 1.858 2.860", "H 2.054 0.228 2.332", "H 1.812 2.332 0.977", "H 1.154 -0.086 -2.721", "H 1.410 -2.206 -1.389", "H -0.755 -1.722 -2.577"], "the reactants' complex": ["O -0.437 2.163 1.508", "Ge -1.070 0.590 0.839", "O 0.191 -0.660 1.257", "Ge -3.047 0.018 2.146", "Ge -1.217 0.755 -1.601", "O 2.330 -0.047 -0.190", "Cl 3.742 -0.477 0.658", "O 1.770 -1.880 -2.033", "O -0.173 -2.962 -0.300", "O 1.904 2.552 0.083", "H 0.384 2.412 1.015", "H 1.035 -0.456 0.748", "H -3.542 -1.380 1.730", "H -4.160 1.048 1.884", "H -2.699 0.011 3.647", "H -2.117 1.946 -1.988", "H -1.828 -0.535 -2.181", "H 0.181 0.968 -2.212", "H 2.040 -1.188 -1.360", "H 2.550 -2.443 -2.146", "H -0.140 -2.211 0.334", "H 0.487 -2.695 -0.978", "H 1.716 2.896 -0.803", "H 2.102 1.577 -0.055"], "saddle 1": ["O -1.042 -0.445 1.384", "Ge -0.589 -0.128 -0.374", "O -2.032 0.952 -0.822", "Ge 1.253 1.452 -0.648", "Ge -0.848 -2.166 -1.702", "O 1.274 -1.717 0.787", "Cl 2.389 -0.985 1.852", "O -0.622 1.810 2.859", "O -2.021 3.197 0.816", "O 2.830 -2.542 -1.197", "H -0.360 -1.099 1.647", "H -2.866 0.457 -0.833", "H 2.506 0.728 -1.166", "H 1.573 2.154 0.683", "H 0.826 2.517 -1.681", "H 0.161 -2.163 -2.867", "H -2.277 -2.204 -2.281", "H -0.618 -3.417 -0.835", "H 0.309 2.034 2.711", "H -0.752 0.961 2.362", "H -1.541 2.816 1.583", "H -2.087 2.436 0.195", "H 2.314 -2.424 -2.008", "H 2.220 -2.227 -0.464"], "intermediate 1": ["O 1.299 -0.438 1.553", "Ge -0.148 -0.799 0.335", "O 1.065 -0.819 -1.070", "Ge -0.767 -3.056 1.054", "Ge -1.360 1.214 1.060", "O -1.696 -0.776 -1.198", "Cl -1.702 -2.025 -2.371", "O 1.659 1.814 -1.557", "O 2.202 2.088 1.206", "O -1.027 1.525 -2.621", "H 2.014 -1.086 1.460", "H 1.534 0.839 -1.454", "H -0.420 -3.237 2.547", "H 0.007 -4.125 0.253", "H -2.277 -3.310 0.871", "H -1.126 1.380 2.578", "H -0.860 2.488 0.357", "H -2.878 1.087 0.824", "H 0.632 -1.119 -1.886", "H 1.824 2.097 -0.631", "H 1.575 2.643 1.694", "H 1.893 1.154 1.372", "H -0.151 1.750 -2.246", "H -1.292 0.712 -2.129"], "saddle 2": ["O 1.237 -0.314 1.423", "Ge -0.162 -0.907 0.266", "O 1.112 -0.994 -1.073", "Ge -0.696 -3.135 1.116", "Ge -1.751 0.973 1.018", "O -1.576 -0.512 -1.013", "Cl -1.859 -1.553 -2.614", "O 1.959 1.567 -1.695", "O 1.934 2.271 1.006", "O -0.708 1.767 -2.574", "H 0.912 -0.309 2.337", "H 1.748 0.621 -1.506", "H -1.888 -3.741 0.349", "H -1.071 -3.041 2.609", "H 0.520 -4.074 0.977", "H -1.293 1.166 2.491", "H -1.543 2.313 0.288", "H -3.255 0.638 1.060", "H 0.673 -1.238 -1.904", "H 2.011 1.959 -0.794", "H 1.701 1.324 1.203", "H 2.814 2.400 1.388", "H 0.236 1.809 -2.302", "H -1.056 1.011 -2.058"], "the products' complex": ["O -2.088 0.052 -0.105", "Ge -0.816 0.954 -0.997", "O -0.408 2.463 -0.111", "Ge -1.515 1.436 -3.273", "Ge 0.984 -1.697 -1.574", "O 0.693 -0.035 -0.880", "Cl 0.197 2.203 2.965", "O 2.163 0.250 1.409", "O 1.018 -2.104 2.220", "O -1.285 -0.543 2.435", "H -1.798 -0.192 0.815", "H -0.232 2.334 0.853", "H -1.817 0.101 -3.970", "H -0.363 2.165 -3.980", "H -2.770 2.320 -3.228", "H 0.872 -1.581 -3.103", "H -0.074 -2.648 -0.994", "H 2.405 -2.044 -1.112", "H 1.648 0.893 1.947", "H 1.671 0.217 0.552", "H 1.367 -2.387 3.078", "H 1.541 -1.296 1.981", "H -0.526 -1.171 2.389", "H -0.866 0.313 2.680"]}, "run_times": ["search by a learned potential (OrbMol-v2) plus a model of solvation (24 atoms): 657 s on 32 vCPUs (Intel Xeon).", "convergence of saddles, with the descents to their ends, by B3LYP-D4 in C-PCM water, in PySCF, 3 runs (24 atoms): 708 to 1,569 s each on 8 vCPUs (AMD EPYC, Intel Xeon).", "relaxation of the lowest candidates by B3LYP-D4 in C-PCM water, in PySCF, 4 runs (14 to 24 atoms): 228 to 668 s each on 8 vCPUs (AMD EPYC, Intel Xeon).", "vibrations by B3LYP-D4 in C-PCM water, in PySCF, 7 runs (13 to 24 atoms): 180 to 1,440 s each on 16 vCPUs (AMD EPYC, Intel Xeon).", "def2-TZVPD single points in PySCF, in four functionals in SMD water, and in ωB97M-V also in C-PCM and a vacuum, 8 runs (24 atoms): 512 to 1,010 s each on 8 vCPUs (AMD EPYC, Intel Xeon).", "search by a learned potential (OrbMol-v2) plus a model of solvation, 3 runs (11 to 14 atoms): 85 to 164 s each on 16 vCPUs (AMD EPYC, Intel Xeon).", "relaxation of the lowest candidates by B3LYP-D4 in C-PCM water, in PySCF, 4 runs (2 to 13 atoms): 16 to 264 s each on 4 vCPUs (AMD EPYC, Intel Xeon).", "vibrations by B3LYP-D4 in C-PCM water, in PySCF, 3 runs (2 to 11 atoms): 7 to 135 s each on 4 vCPUs (AMD EPYC).", "search by a learned potential (OrbMol-v2) plus a model of solvation, 2 runs (2 to 3 atoms): 9 to 51 s each on 4 vCPUs (AMD EPYC).", "def2-TZVPD single points in PySCF, in four functionals in SMD water, and in ωB97M-V also in C-PCM and a vacuum, 5 runs (2 to 14 atoms): 9 to 258 s each on 4 vCPUs (AMD EPYC)."]}